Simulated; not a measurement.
{"formula": "BaTe", "space_group": "Fm-3m", "property": "point defect", "of": {"defect": "Ba vacancy"}, "method": {"name": "HSE06 supercell at one k-point, with the atoms held where r²SCAN+rVV10 left them after a search in PBEsol, and corrected for its size", "program": "VASP 6.6.1, with our DFT code for the band gap and the permittivities, and pydefect 0.10.1 for the correction", "known_error": "This sort of defect wasn't checked systematically, but donors' levels deeper than 0.1 eV were 0.3 eV from measured ones on average, and anion vacancies' 0.5 eV; it binds localised holes less deeply than our study in r²SCAN, by up to 2 eV in the widest gaps."}, "notes": ["Charges from +4 to −2 were calculated, in a supercell of 54 atoms whose images lie 14.9 Å apart. There, at one mean-value k-point, away from Γ, VASP relaxed 23 defect structures with PBEsol, and then, with r²SCAN+rVV10, the best at each charge that the defect held. A relaxation stops, often at its first step in the second functional, once it is predicted to gain under 4 meV more in the first or 8 meV in the second, and that gain is counted. One that runs out of steps may have up to 50 meV left. The size correction (after Kumagai and Oba) uses a static permittivity of 11.1.", "The remaining notes are on the crystal's structure and ground state.", "The gap in r²SCAN+rVV10 is typically 20 to 30% too narrow, by our tests.", "With spin–orbit coupling a gap in r²SCAN+rVV10 is usually too narrow, so it needn't be nearer the real one than the gap without."], "caution": "Some of these results are doubtful; see the notes after them.", "values": {"stable_charges": null, "transition_levels": null}, "structure": {"cell": {"a": 7.016}, "sites": [["Ba", "4a", 0, 0, 0], ["Te", "4b", 0.5, 0.5, 0.5]], "relaxed_in": "r²SCAN+rVV10", "starting_structure": "a measured one from the Crystallography Open Database"}, "ground_state": {"method": "r²SCAN+rVV10", "program": "our DFT code", "energy_above_hull_meV_per_atom": 0, "magnetic_order": "none"}, "notes_on_the_results": {"notes": ["VASP then ran HSE06 on eight of the defect's structures and on the perfect cell, with the atoms held. Those are the states that were stable in r²SCAN or might become so, and the hybrid hasn't tested any other charge. The valence-band top is the perfect cell's highest level, moved by r²SCAN's step from its k-point to the true top, and the gap of 2.3 eV is HSE06's by our DFT code. These values leave out spin–orbit coupling, which narrows the ground state's gap by 0.26 eV.", "Its levels in HSE06 aren't settled, since not every run finished soundly.", "Counting from the valence-band top, the study from r²SCAN+rVV10's energies, in the same gap, has (+2/−1) unsettled at 0.44 eV; (−1/−2) at 0.77 eV. That study's energy at a charge of −1 isn't plain r²SCAN's, whose self-interaction tends to spread a carrier. The trapped hole's energy is taken from its orbital, as calculated in the same structure without that carrier. Not all of that study's levels are settled.", "These further numbers aren't settled. By HSE06's own states, at +4, +3, +2, +1, 0, −1 and −2, the metastable (−1/−2) lies 0.47 eV above the valence-band top, and (+2/−2) lies 0.57 eV above the valence-band top. The energy of so spread a hole depends on the cell. At its one k-point, the perfect crystal's highest filled level lies 0.13 eV below the valence-band top, and the hole gains up to 0.06 eV by exchange with itself."]}, "run_times": {"this_property": ["Our DFT code, r²SCAN single point, 2 runs (2 atoms): 5 s (5×5×5 k-mesh) and 5 s (432 k-points) on 4 vCPUs (AMD EPYC).", "Our DFT code, r²SCAN single point with band energies, 4 runs (2 atoms): from 3 s (5×5×5 k-mesh, bands at 12 k-points) to 5 s (6×6×6 k-mesh, bands at 4 k-points) on 4 vCPUs, summing to 16 s.", "Our DFT code, HSE06 single point with band energies (2 atoms, 5×5×5 k-mesh, bands at 1 k-point): 9 s on 16 vCPUs (AMD EPYC).", "Our DFT code, r²SCAN DFPT Γ-point phonons, permittivity and Born charges with their ground state (2 atoms, 6×6×6 k-mesh, further k-points of its own for the field's response): 11 s on 4 vCPUs (Intel Xeon 6975P-C).", "pydefect, finite-size charge corrections, 34 runs: 2 to 5 s each on 4 vCPUs, summing to 92 s.", "Its runs, timed or not, include those on the perfect crystal, and the semilocal search for the defect's structures."]}}